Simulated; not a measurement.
{"material": "amorphous Ti₈₉Nb₁₁ oxide", "nominal_atomic_percent": {"Nb": 3.6, "O": 67.27, "Ti": 29.13}, "how_its_cells_were_made": "The learned potential PET-MAD-S 1.6 cooled 6 melts of about 100 atoms (starting temperature 2700 to 3100 K) at 60 to 68 K/ps, with its pressure corrected to DFT's, to 45% of their starting temperature, and then to 300 K in a few ps. VASP, in r²SCAN+rVV10 without spin, then relaxed each glass's atoms and volume at 0 K. Springs kept the hot anions from pairing. So fast a quench leaves more disorder than a real glass has, and the composition may really crystallise or unmix.", "cell": "Number 6 of 6. One cell's values scatter about the glass's.", "atoms_in_the_cell": {"Nb": 4, "O": 68, "Ti": 29}, "structure": {"method": "A learned potential's quench, last relaxed in r²SCAN+rVV10 by our DFT code.", "cubic_cell_side_angstrom": 10.742, "positions_angstrom": {"Nb": [[7.07, 6.27, 8.7], [6.47, 9.72, 5.76], [0.45, 6.92, 9.77], [0.42, 3.58, 0.74]], "O": [[9.52, 3.05, 1.51], [7.76, 9.79, 7.07], [5.66, 10.46, 10.19], [1.76, 4.49, 4.96], [7.94, 1.51, 2.26], [4.9, 0.09, 5.19], [8.12, 10.03, 1.01], [1.16, 9.19, 1.52], [6.7, 6.11, 3.6], [1.33, 10.22, 4.51], [7.98, 4.62, 8.5], [9.64, 10.22, 3.08], [0.74, 3.27, 7.21], [4.76, 5.08, 5.0], [10.29, 0.38, 0.48], [5.5, 10.39, 7.58], [2.94, 6.98, 5.37], [0.9, 1.53, 2.46], [6.56, 3.64, 2.63], [3.86, 8.92, 0.77], [7.27, 2.99, 10.68], [3.68, 1.83, 8.4], [5.2, 5.11, 1.15], [9.91, 8.15, 10.69], [4.7, 2.02, 0.62], [4.03, 4.02, 9.52], [8.0, 0.77, 9.5], [3.77, 7.2, 7.83], [5.58, 5.31, 7.66], [1.54, 8.49, 9.5], [9.67, 2.64, 9.87], [7.71, 3.21, 4.99], [9.98, 6.7, 8.48], [0.21, 5.3, 0.12], [0.61, 0.43, 8.13], [1.31, 2.72, 9.76], [2.93, 6.53, 10.7], [5.61, 8.01, 5.93], [5.83, 10.6, 2.25], [9.14, 7.56, 4.92], [10.69, 5.79, 6.0], [3.44, 0.64, 2.57], [2.54, 1.95, 4.57], [2.42, 3.15, 1.01], [3.51, 9.04, 3.65], [1.64, 5.78, 8.53], [0.12, 8.64, 6.78], [4.0, 6.53, 2.69], [7.52, 0.49, 4.83], [9.03, 2.19, 7.43], [7.86, 6.19, 10.49], [6.28, 2.56, 8.09], [10.23, 0.56, 5.72], [3.91, 3.6, 3.24], [4.55, 2.51, 6.17], [2.85, 0.44, 10.62], [7.85, 6.99, 7.19], [0.98, 6.86, 3.36], [7.32, 8.41, 9.4], [8.88, 7.82, 2.1], [3.27, 4.56, 6.94], [6.26, 7.79, 1.31], [9.75, 2.29, 4.14], [0.88, 4.23, 2.52], [5.3, 6.63, 9.82], [2.73, 10.59, 6.48], [9.24, 5.04, 3.49], [7.1, 8.97, 3.97]], "Ti": [[10.08, 9.47, 1.34], [5.27, 5.11, 3.2], [1.37, 4.88, 6.87], [5.87, 3.42, 0.95], [6.95, 10.15, 8.88], [2.61, 2.24, 2.67], [7.53, 10.54, 2.78], [3.44, 3.62, 5.07], [7.99, 7.37, 3.59], [4.67, 7.02, 0.81], [8.75, 1.34, 0.49], [3.21, 10.65, 4.32], [9.68, 7.24, 6.6], [3.11, 2.32, 10.15], [4.78, 3.53, 7.8], [8.42, 3.41, 3.28], [7.92, 2.87, 8.85], [2.24, 9.46, 0.12], [4.5, 6.6, 6.32], [2.72, 7.43, 3.68], [8.62, 1.78, 5.61], [0.79, 10.27, 6.5], [0.04, 2.09, 8.41], [4.2, 0.77, 6.96], [3.56, 5.92, 9.13], [0.05, 0.66, 3.81], [0.32, 5.29, 3.9], [7.87, 7.85, 0.42], [4.69, 0.02, 0.88]]}}, "density": {"method": "The volume that VASP's r²SCAN+rVV10 gave after the learned potential's quench.", "known_error": "It was 4% from the measured density (root mean square) in 45 oxide glasses and dense films.", "g_per_cm3": 3.82}, "thermal_conductivity": {"method": "Calculated by the harmonic theory of Allen and Feldman, in r²SCAN+rVV10 without spin, by our plane-wave PAW DFT code. That relaxed the cell's atoms again at its volume, to 0.003 eV/Å, and found its force constants by perturbation theory, at 500 eV and Γ. They were interpolated to 4×4×4 wavevectors, with the long-ranged forces of the Born charges. A mode's diffusivity sums its couplings to the others by the heat flux, and we gave that sum's delta function a Gaussian's standard deviation of 1.2 meV, which is four spacings of the lower half of the modes. The modes have Bose–Einstein statistics, and the structure is frozen at every temperature. Anharmonicity, the long free paths of sound waves, any electrons' heat and a film's interfaces are left out.", "known_error": "It usually reads low, and it failed its check on films. For about 55 bulk oxide glasses at room temperature, it gave a median 0.8 of the measured value, and 0.65 to 1.1 for eight in ten. About a quarter of those were measured as diffusivities, which we multiplied by our own heat capacities. For 19 oxide and nitride films the median was 0.8 too, but that range was 0.5 to 1.6, and it predicted the changes between one laboratory's films no better than assuming none. In–Zn and In–Ga–Zn oxides read 0.45 to 0.75, and no oxide of Hf or Zr could be checked. Other temperatures are nearly unchecked, and the cold values can be much lower still, as Si₃N₄'s was at 100 K.", "cautions": ["Some of these results are doubtful; see the notes after them."], "at_300_k_w_per_m_k": 1.05, "along_x_y_and_z_at_300_k_w_per_m_k": [1.04, 1.01, 1.11], "by_temperature_w_per_m_k": {"100 K": 0.499, "150 K": 0.71, "200 K": 0.863, "250 K": 0.974, "300 K": 1.05, "400 K": 1.16, "500 K": 1.22, "600 K": 1.25}, "notes_on_the_results": {"cautions": ["In this cell, some interpolated modes away from Γ are imaginary, and are left out.", "In this cell, halving or doubling the Gaussian changes the value at 100 K by 10%."]}}, "dielectric_response": {"method": "Perturbation theory in r²SCAN+rVV10 by our DFT code, on a shifted 2×2×2 mesh, with the ions' part from the harmonic modes at Γ. One soft mode can dominate that part in a cell.", "known_error": "These weren't themselves checked against measurements. In 356 oxide cells both constants were a median 2% above those of a method in VASP, whose static constant erred by about 25% against measured oxides. That one was 1.6 to 1.8 times too high for five of nine films with much La or Zr, and only 0.4 to 0.6 of the four highest measured constants, those of Nb₂O₅, SrTa₂O₆, LaLuO₃ and a bismuth borate.", "electronic_dielectric_constant": 5.16, "static_dielectric_constant": 25.5, "mean_born_charges_e": {"Nb": 6.67, "O": -2.63, "Ti": 5.25}}, "run_times": ["r²SCAN+rVV10 relaxation, perturbation theory with a field and Allen–Feldman sums in our DFT code (101 atoms): 524 s on 16 vCPUs (AMD EPYC)."]}